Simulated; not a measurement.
{"formula": "CeAlSi2", "space_group": "P-3m1", "property": "electron–phonon coupling and superconductivity", "method": {"name": "An attempt at harmonic phonons and their coupling to the electrons by linear response in r²SCAN, without spin–orbit coupling, and then at the isotropic Eliashberg equations, with an assumed μ* of 0.13, the conventional value (arXiv:cond-mat/9604124), which we take at the phonons' root mean square energy", "program": "dft", "known_error": "In our tests on 39 superconductors it gave 0.3 to 5.5 times the measured transition temperature, and typically 1.3 times, on 20 its λ was typically 1.5 times the value inferred from experiment, and a few metals that hardly superconduct, or don't, got transitions of up to 12 K, but no crystal in those tests has f electrons among its bands."}, "notes": ["r²SCAN treats the f electrons of Ce as ordinary band electrons, which is wrong where they are nearly localised. Their repulsion, which is left out, makes them heavier, and can break pairs or bind them without phonons, so the real heat capacity and transition may be quite different. Spin–orbit coupling is left out, which may matter with Ce.", "The remaining notes are on the crystal's structure and ground state.", "r²SCAN leaves the 4f electron of trivalent Ce at the Fermi level, which can make an insulator a metal. A partly filled 4f shell has several states in r²SCAN, and a calculation can end in one that is up to 0.1 eV per atom above the lowest.", "r²SCAN can give a metal moments that are too large, or that the real one lacks, and can choose the wrong order."], "caution": "Some of these results are doubtful; see the notes after them.", "values": {"electron_phonon_coupling_lambda": null, "superconducting_temperature_K": null}, "structure": {"cell": {"a": 4.146, "c": 11.201}, "sites": [["Ce", "2c", 0, 0, 0.1811], ["Al", "2d", "1/3", "2/3", 0.4169], ["Si", "2d", "1/3", "2/3", 0.0065], ["Si", "2d", "1/3", "2/3", 0.6451]], "relaxed_in": "r²SCAN", "starting_structure": "a calculated one from the Materials Project"}, "ground_state": {"method": "r²SCAN", "program": "dft", "energy_above_hull_meV_per_atom": 0, "magnetic_order": "antiferromagnetic", "kind_of_order_is_decided_in_this_method": false}, "notes_on_the_results": {"notes": ["No value is given. The ground state has moments, which a run in PBEsol didn't keep, and this calculation is of the crystal without them.", "The run's numbers follow all the same. They may be far off.", "The DFT code relaxed the crystal again in r²SCAN, where its volume is 2.9% smaller. Linear response gave its harmonic phonons and their coupling to the electrons, on a mesh that stands for a supercell 12 Å wide. The electrons' smearing of 0.4 eV, with which the phonons were calculated, can hide a weak charge-density wave. For the sums over the Fermi surface, the phonons and their coupling were interpolated onto a much denser mesh.", "Coupling: λ = 0.14, with 0.89 states per eV per atom at r²SCAN's Fermi level. The phonons that couple have a logarithmic mean of 21.9 meV and a root mean square of 29.0 meV, so λ⟨ω²⟩ = 120 meV². That product goes inversely as the mass of the atoms that move, so it weighs light atoms most, and compares the strength of scattering only between crystals of like masses. The highest phonon is 49.2 meV.", "Phonons under 20.2 meV give half of λ. By wavevector, the 45% of the zone that couples most strongly gives half. The three lowest of the 24 branches give 16%. By the atoms that move, Ce gives 0.05, Al gives 0.02 and Si gives 0.07.", "Transition: the isotropic Eliashberg equations give none down to 0.1 K with an assumed repulsion of μ* = 0.13, or even 0.10.", "The coupling makes the electrons 1 + λ = 1.14 times as heavy, and with that their heat capacity over the temperature is γ = 9.61 mJ/(mol K²) per formula unit. The bands alone give a plasma energy of E = 2.3 eV and a Fermi speed of v = 0.21 × 10⁶ m/s, in the mean over directions. With no isotropic transition, no gap, penetration depth or coherence length is given.", "With an eighth of the points on the mesh for the Fermi surface, λ comes out 1% higher. The density of states on the mesh for the Fermi surface is 9% below the converged one, so λ is probably about as much too low. The figure that is given for the states at the Fermi level is the converged one, and not the mesh's. There were 2 runs, in which the phonons' mesh, the k-points and the Fermi surface's mesh stood for supercells of the following widths. At 12, 37 and 99 Å, the Fermi surface wasn't well resolved, and λ was 0.14. The run at 12, 37 and 149 Å gave this result. The phonons' own mesh wasn't refined. The phonons were calculated directly at none of the wavevectors that would double the primitive cell, so an instability there could be missed.", "The remaining notes are on the crystal's structure and ground state.", "The magnetic order is undecided, since the lowest states are too close to rank with confidence.", "A distortion to a lower symmetry strains the crystal by up to 0.3% and shifts atoms by up to 0.01 Å, which is averaged out in the structure that is given."]}, "run_times": {"this_property": ["r²SCAN single point, 2 runs (8 atoms): 8 s (72 k-points) and 14 s (576 k-points) on 4 vCPUs (Intel Xeon).", "r²SCAN relaxation (8 atoms, 243 k-points, 5 steps): 18 s on 4 vCPUs (Intel Xeon).", "r²SCAN DFPT electron–phonon coupling with its ground state, Boltzmann resistivity and Eliashberg equations (8 atoms, 243 k-points, 9-point q-mesh, 4,608-point fine k- and q-mesh): 1.9 h on 16 vCPUs (Intel Xeon).", "r²SCAN DFPT electron–phonon coupling with its ground state, Boltzmann resistivity and Eliashberg equations (8 atoms, 243 k-points, 9-point q-mesh, 15,552-point fine k- and q-mesh): 37 min on 60 vCPUs (Intel Xeon).", "Together these used 68 vCPU-hours."]}}